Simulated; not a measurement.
{"series": "Pd on Al's site in AlN, at each charge, as a scatterer of heat", "what_changes": "the charge", "about": "These values are gathered from the members' own records, and the series may have further members that aren't given here. A pair of members is compared in the methods that have both. The methods disagree on it if two put it in opposite orders, each by more than any stated margin, and it's otherwise too close to tell if one is within that margin. Signs are counted likewise. A percentage is null where the mean size is within the margin. Agreement between methods doesn't show that they're right.", "quantities": [{"quantity": "the thermal resistivity that 1e20 defects per cm³ add at 300 K, in m K/kW", "methods_and_checks": ["Each value is from VASP's force constants in that method, our T-matrix for one defect, and phono3py's Boltzmann equation, with our own sum over the three lowest branches. HSE06 and PBEsol take part of their force constants from r²SCAN, so the three aren't independent. Scattering by free carriers is left out, and for dopants that give them the measured added resistivity is typically four times r²SCAN's. For other impurities r²SCAN's is typically off by a factor of 1.6, either way. Both missed our pass mark of 1.5. Defects nearly always lower the conductivity, so the tally of signs says little here."], "members": [{"member": "a charge of 0", "r²SCAN": 4.8, "HSE06": 4.76, "PBEsol": 5.2}, {"member": "a charge of −3", "note": "It's rough in HSE06 and PBEsol, for a reason that its own record gives.", "r²SCAN": 7.82, "HSE06": 7.46, "PBEsol": 8.07}], "agreement": {"all methods": {"on_each_member's_sign": {"agree": 2, "disagree": 0}, "on_each_pair's_order": {"agree": 1, "disagree": 0}}, "HSE06 against r²SCAN": {"on_each_member's_sign": {"agree": 2, "disagree": 0}, "on_each_pair's_order": {"agree": 1, "disagree": 0}, "mean_difference": -0.2, "mean_absolute_difference_as_percent_of_the_mean_size": 3.2, "mean_absolute_difference_in_changes_between_members_as_percent_of_their_mean_size": 10.6}, "PBEsol against r²SCAN": {"on_each_member's_sign": {"agree": 2, "disagree": 0}, "on_each_pair's_order": {"agree": 1, "disagree": 0}, "mean_difference": 0.325, "mean_absolute_difference_as_percent_of_the_mean_size": 5.2, "mean_absolute_difference_in_changes_between_members_as_percent_of_their_mean_size": 5.0}}}, {"quantity": "the fall in the conductivity, as a mean over directions, at 300 K with 1e20 defects per cm³, in per cent", "methods_and_checks": ["Each value is from VASP's force constants in that method, our T-matrix for one defect, and phono3py's Boltzmann equation, with our own sum over the three lowest branches. HSE06 and PBEsol take part of their force constants from r²SCAN, so the three aren't independent. Scattering by free carriers is left out, and for dopants that give them the measured added resistivity is typically four times r²SCAN's. For other impurities r²SCAN's is typically off by a factor of 1.6, either way. Both missed our pass mark of 1.5. Defects nearly always lower the conductivity, so the tally of signs says little here."], "members": [{"member": "a charge of 0", "r²SCAN": 61.9, "HSE06": 61.4, "PBEsol": 61.6}, {"member": "a charge of −3", "note": "It's rough in HSE06 and PBEsol, for a reason that its own record gives.", "r²SCAN": 72.6, "HSE06": 71.4, "PBEsol": 71.3}], "agreement": {"margin": 1.0, "all methods": {"on_each_member's_sign": {"agree": 2, "disagree": 0}, "on_each_pair's_order": {"agree": 1, "disagree": 0}}, "HSE06 against r²SCAN": {"on_each_member's_sign": {"agree": 2, "disagree": 0}, "on_each_pair's_order": {"agree": 1, "disagree": 0}, "mean_difference": -0.85, "mean_absolute_difference_as_percent_of_the_mean_size": 1.3, "mean_absolute_difference_in_changes_between_members_as_percent_of_their_mean_size": 6.5}, "PBEsol against r²SCAN": {"on_each_member's_sign": {"agree": 2, "disagree": 0}, "on_each_pair's_order": {"agree": 1, "disagree": 0}, "mean_difference": -0.8, "mean_absolute_difference_as_percent_of_the_mean_size": 1.2, "mean_absolute_difference_in_changes_between_members_as_percent_of_their_mean_size": 9.3}}}, {"quantity": "the guest's mean stiffness against being moved alone, as a change in per cent from that of the atom that it replaces", "methods_and_checks": ["Each value is from VASP's force constants in that method, our T-matrix for one defect, and phono3py's Boltzmann equation, with our own sum over the three lowest branches. HSE06 and PBEsol take part of their force constants from r²SCAN, so the three aren't independent. Scattering by free carriers is left out, and for dopants that give them the measured added resistivity is typically four times r²SCAN's. For other impurities r²SCAN's is typically off by a factor of 1.6, either way. Both missed our pass mark of 1.5."], "members": [{"member": "a charge of 0", "r²SCAN": -46.0, "HSE06": -43.0, "PBEsol": -48.0}, {"member": "a charge of −3", "note": "It's rough in HSE06 and PBEsol, for a reason that its own record gives.", "r²SCAN": -71.0, "HSE06": -75.0, "PBEsol": -74.0}], "agreement": {"margin": 2.0, "all methods": {"on_each_member's_sign": {"agree": 2, "disagree": 0}, "on_each_pair's_order": {"agree": 1, "disagree": 0}}, "HSE06 against r²SCAN": {"on_each_member's_sign": {"agree": 2, "disagree": 0}, "on_each_pair's_order": {"agree": 1, "disagree": 0}, "mean_difference": -0.5, "mean_absolute_difference_as_percent_of_the_mean_size": 6.0, "mean_absolute_difference_in_changes_between_members_as_percent_of_their_mean_size": 28.0}, "PBEsol against r²SCAN": {"on_each_member's_sign": {"agree": 2, "disagree": 0}, "on_each_pair's_order": {"agree": 1, "disagree": 0}, "mean_difference": -2.5, "mean_absolute_difference_as_percent_of_the_mean_size": 4.3, "mean_absolute_difference_in_changes_between_members_as_percent_of_their_mean_size": 4.0}}}]}